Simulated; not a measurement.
{"formula": "Sr2CrMoO6", "space_group": "P2_1/c", "property": "band gap", "method": {"name": "HSE06, without phonons or spin–orbit coupling", "program": "dft", "known_error": "In our tests on 44 magnetic insulators of 3d metals, HSE06 missed the measured gap, mostly an edge of absorption, by 0.7 eV on average, and was usually too wide."}, "notes": ["The least direct gap is taken within one spin.", "An atomic sphere holds only a third to three quarters of a 4d or 5d ion's spin.", "Coordinates of k are in the reciprocal axes of the conventional cell.", "The remaining notes are on the crystal's structure and ground state.", "The gap in r²SCAN+U may be too narrow, but a U on Mo or W can also open a gap in a crystal that is really a metal.", "r²SCAN+U can choose the wrong magnetic order, or give one to a crystal that really has none."], "caution": "Some of these results are doubtful; see the notes after them.", "structure": {"cell": {"a": 5.544, "b": 5.517, "c": 9.651, "beta": 125.2}, "sites": [["Sr", "4e", 0.2497, 0.0035, 0.7492], ["Cr", "2a", 0, 0, 0], ["Mo", "2d", 0.5, 0, 0.5], ["O", "4e", 0.2148, -0.0007, 0.2489], ["O", "4e", 0.2605, 0.7457, 0.0186], ["O", "4e", 0.2779, 0.2494, 0.0161]], "relaxed_in": "r²SCAN+U (U = 1 eV on Cr and 2.7 eV on Mo)", "starting_structure": "a calculated one from the Alexandria database"}, "values": {"band_gap_eV": 0.85, "gap_type": "indirect", "valence_top_at": "zone-boundary point k = (0.5, 0, −1)", "conduction_bottom_at": "Γ", "least_direct_gap_eV": 0.93, "least_direct_gap_at": "zone-boundary point k = (0, 0, 0.5)", "sizes_of_the_largest_moments_within_atomic_spheres_μB": {"Cr": 2.35, "Mo": 0.48}}, "ground_state": {"method": "r²SCAN+U", "program": "dft", "energy_above_hull_meV_per_atom": 0, "band_gap_eV": 0.57, "magnetic_order": "ferrimagnetic"}, "notes_on_the_results": {"notes": ["Both edges belong to the minority spin.", "HSE06 can hold up moments and open a false gap in a compound of a 4d or 5d metal that is really a metal, as many ruthenates and molybdates are."]}, "run_times": {"this_property": ["HSE06 single point with band energies, 2 runs (20 atoms, 32 k-points, bands at 3 k-points, spin-polarised): 66 to 72 s each on 16 vCPUs (AMD EPYC).", "PBEsol+U single point, 2 runs (20 atoms, 12 k-points, spin-polarised): 7 to 10 s each on 4 vCPUs (AMD EPYC).", "PBEsol+U search for the lowest filling of the orbitals (20 atoms, 12 k-points, spin-polarised, light settings): 71 s on 4 vCPUs (AMD EPYC).", "Together these used 43 vCPU-minutes."]}}